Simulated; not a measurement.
{"formula": "Pd3In7", "space_group": "Im-3m", "property": "phonon spectrum", "method": {"name": "harmonic phonons by finite displacements in r²SCAN", "program": "The DFT code for the forces and phonopy 4.13 for the interpolation, with our own scripts for the force constants and sums", "known_error": "In our tests on crystals that r²SCAN makes metals without moments, the entropy at 298 K was typically 2% from the measured one and at worst 13% too low (13 crystals), the highest optical frequency at Γ, without any longitudinal shift, typically 4% and at worst 14% (14), and the zone's boundary wasn't tested."}, "notes": ["The force constants are from frozen waves at 3 distinct wavevectors, on a superlattice that is at least 16 Å across.", "The electrons are smeared by 0.15 eV, which weakens any anomaly that comes from the Fermi surface.", "The sums over the modes are given whether or not the crystal survives to each temperature, and leave out anharmonicity, thermal expansion and the electrons' part.", "The k-points can move a metal's low modes far: in our tests a denser mesh raised one by half in one metal, and made a large imaginary one real in another.", "An instability that the Fermi surface causes between the calculated wavevectors could be missed, as could a weak one to a uniform strain.", "The Debye temperature is that of a Debye spectrum with the same mean frequency, and can lie far from the usual one, which rests on the sound waves.", "The dispersion's lines are in the reciprocal axes of the conventional cell, and run from Γ up to the wave that doubles the primitive cell. A point with * is interpolated, which is least sure for the lowest branches, and can make a real mode imaginary."], "structure": {"cell": {"a": 9.503}, "sites": [["Pd", "12e", 0.3483, 0, 0], ["In", "12d", 0.25, 0, 0.5], ["In", "16f", 0.1618, 0.1618, 0.1618]], "relaxed_in": "r²SCAN", "starting_structure": "a calculated one from the Materials Project"}, "values": {"has_imaginary_modes": false, "highest_frequency_cm-1": 201, "optical_frequencies_at_gamma_cm-1": [38, 49, 49, 49, 63, 63, 63, 71, 71, 71, 72, 72, 72, 78, 78, 78, 88, 88, 93, 93, 93, 99, 99, 99, 102, 102, 104, 104, 104, 106, 106, 106, 127, 127, 127, 127, 136, 136, 136, 146, 146, 146, 147, 147, 147, 152, 154, 154, 154, 156, 156, 172, 178, 178, 178, 191, 191], "frequencies_at_zone_boundary_cm-1": {"N": [43, 43, 45, 46, 47, 53, 53, 53, 58, 59, 61, 63, 65, 65, 68, 72, 73, 75, 80, 82, 85, 86, 87, 90, 91, 91, 98, 100, 101, 103, 103, 108, 112, 114, 115, 118, 123, 123, 126, 134, 137, 139, 142, 142, 144, 144, 148, 149, 152, 152, 153, 159, 163, 165, 165, 167, 178, 182, 192, 195], "H": [45, 45, 45, 49, 49, 49, 51, 51, 51, 52, 52, 52, 67, 67, 67, 73, 73, 73, 78, 78, 78, 79, 79, 90, 90, 90, 102, 102, 102, 103, 106, 106, 114, 124, 124, 124, 130, 130, 130, 132, 138, 138, 138, 140, 140, 140, 144, 144, 144, 147, 147, 156, 156, 156, 178, 178, 179, 179, 179, 201]}, "dispersion_cm-1": {"(ζ, 0, 0)": {"ζ = 0": [0, 0, 0, 38, 49, 49, 49, 63, 63, 63, 71, 71, 71, 72, 72, 72, 78, 78, 78, 88, 88, 93, 93, 93, 99, 99, 99, 102, 102, 104, 104, 104, 106, 106, 106, 127, 127, 127, 127, 136, 136, 136, 146, 146, 146, 147, 147, 147, 152, 154, 154, 154, 156, 156, 172, 178, 178, 178, 191, 191], "ζ = 1/2*": [32, 32, 45, 47, 50, 50, 57, 57, 60, 61, 63, 63, 66, 66, 68, 68, 74, 74, 75, 83, 84, 84, 85, 85, 95, 99, 99, 100, 103, 103, 105, 106, 111, 115, 115, 123, 126, 126, 130, 136, 136, 137, 138, 144, 144, 145, 146, 147, 150, 150, 153, 153, 158, 165, 167, 176, 179, 179, 189, 197], "ζ = 1": [45, 45, 45, 49, 49, 49, 51, 51, 51, 52, 52, 52, 67, 67, 67, 73, 73, 73, 78, 78, 78, 79, 79, 90, 90, 90, 102, 102, 102, 103, 106, 106, 114, 124, 124, 124, 130, 130, 130, 132, 138, 138, 138, 140, 140, 140, 144, 144, 144, 147, 147, 156, 156, 156, 178, 178, 179, 179, 179, 201]}, "(ζ, ζ, 0)": {"ζ = 0": [0, 0, 0, 38, 49, 49, 49, 63, 63, 63, 71, 71, 71, 72, 72, 72, 78, 78, 78, 88, 88, 93, 93, 93, 99, 99, 99, 102, 102, 104, 104, 104, 106, 106, 106, 127, 127, 127, 127, 136, 136, 136, 146, 146, 146, 147, 147, 147, 152, 154, 154, 154, 156, 156, 172, 178, 178, 178, 191, 191], "ζ = 1/4*": [24, 27, 42, 46, 48, 49, 50, 59, 61, 62, 63, 67, 68, 70, 70, 71, 72, 74, 76, 85, 87, 89, 90, 92, 94, 98, 102, 103, 103, 104, 105, 106, 108, 108, 110, 124, 125, 126, 126, 135, 137, 138, 143, 144, 145, 145, 147, 148, 149, 153, 153, 155, 159, 161, 170, 173, 178, 180, 192, 193], "ζ = 1/2": [43, 43, 45, 46, 47, 53, 53, 53, 58, 59, 61, 63, 65, 65, 68, 72, 73, 75, 80, 82, 85, 86, 87, 90, 91, 91, 98, 100, 101, 103, 103, 108, 112, 114, 115, 118, 123, 123, 126, 134, 137, 139, 142, 142, 144, 144, 148, 149, 152, 152, 153, 159, 163, 165, 165, 167, 178, 182, 192, 195]}, "(ζ, ζ, ζ)": {"ζ = 0": [0, 0, 0, 38, 49, 49, 49, 63, 63, 63, 71, 71, 71, 72, 72, 72, 78, 78, 78, 88, 88, 93, 93, 93, 99, 99, 99, 102, 102, 104, 104, 104, 106, 106, 106, 127, 127, 127, 127, 136, 136, 136, 146, 146, 146, 147, 147, 147, 152, 154, 154, 154, 156, 156, 172, 178, 178, 178, 191, 191], "ζ = 1/2*": [46, 46, 46, 47, 47, 47, 53, 53, 53, 64, 64, 64, 66, 66, 66, 66, 72, 72, 84, 84, 88, 88, 88, 90, 98, 98, 98, 101, 101, 101, 101, 101, 112, 112, 112, 115, 115, 115, 130, 132, 132, 132, 146, 146, 146, 148, 150, 150, 150, 159, 159, 162, 162, 162, 164, 164, 164, 192, 192, 192], "ζ = 1": [45, 45, 45, 49, 49, 49, 51, 51, 51, 52, 52, 52, 67, 67, 67, 73, 73, 73, 78, 78, 78, 79, 79, 90, 90, 90, 102, 102, 102, 103, 106, 106, 114, 124, 124, 124, 130, 130, 130, 132, 138, 138, 138, 140, 140, 140, 144, 144, 144, 147, 147, 156, 156, 156, 178, 178, 179, 179, 179, 201]}}, "density_of_states": {"bin_width_cm-1": 20, "percent_of_modes": [0, 2, 14, 16, 14, 14, 11, 18, 7, 5, 0]}, "mean_frequency_cm-1": 108, "mean_frequency_by_element_cm-1": {"Pd": 126, "In": 100}, "debye_temperature_of_the_mean_frequency_K": 207, "widest_gap_cm-1": 0, "zero_point_energy_meV_per_atom": 20.1, "vibrational_free_energy_meV_per_atom": {"50 K": 19, "100 K": 12, "200 K": -16, "298 K": -56, "600 K": -223, "1000 K": -505}, "vibrational_entropy_J_per_K_mol_atoms": {"50 K": 7.3, "100 K": 18.9, "200 K": 34.2, "298 K": 43.8, "600 K": 61.0, "1000 K": 73.7}, "isochoric_heat_capacity_J_per_K_mol_atoms": {"50 K": 12.5, "100 K": 20.2, "200 K": 23.6, "298 K": 24.3, "600 K": 24.8, "1000 K": 24.9}, "isochoric_specific_heat_at_298_K_J_per_g_K": 0.216, "mean_on_site_force_constant_N_per_m": {"Pd": 109, "In": 80}, "rms_displacement_along_one_axis_at_298_K_Å": {"Pd": 0.087, "In": 0.108}, "rms_displacement_along_one_axis_at_0_K_Å": {"Pd": 0.038, "In": 0.042}}, "ground_state": {"method": "r²SCAN", "program": "dft", "energy_above_hull_meV_per_atom": 0, "magnetic_order": "none"}, "notes_on_the_results": {"notes": ["The zone's boundary is listed only where a wave doubles the cell. The softest mode there has 82% of its kinetic energy on In and 18% on Pd, and moves the atoms mostly across the wavevector. In moves furthest.", "The spectrum has no gap wider than 6 cm⁻¹."]}, "run_times": {"this_property": ["r²SCAN single point (20 atoms, 128 k-points): 23 s on 4 vCPUs (Intel Xeon).", "r²SCAN single point, 17 runs: from 44 s (20 atoms, 128 k-points) to 4.2 min (40 atoms, 4×4×4 k-mesh) on 16 vCPUs, summing to 40 min.", "phonopy, phonon spectrum and thermal properties from given force constants (20 atoms): 2 s on 4 vCPUs (Intel Xeon).", "phonopy, phonon density of states from given force constants (20 atoms): 2 s on 4 vCPUs (Intel Xeon).", "phonopy, phonon dispersion from given force constants (20 atoms): 1 s on 4 vCPUs (Intel Xeon).", "Together these used 11 vCPU-hours."]}}